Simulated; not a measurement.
{"formula": "CuCo(SO4)2", "space_group": "P2_1/c", "property": "a calculation that gave no result", "of": {"calculation": "magnetocrystalline anisotropy", "settings": {"functional": "r2SCAN", "self-consistent": false}}, "method": {"name": "magnetocrystalline anisotropy, for the crystal as relaxed in r²SCAN+U (U = 2.3 eV on Co)", "program": "dft"}, "notes": ["The remaining notes are on the crystal's structure and ground state.", "r²SCAN+U can choose the wrong magnetic order, or give one to a crystal that really has none."], "caution": "The crystal's structure or ground state is in some doubt; see the notes after the results.", "structure": {"cell": {"a": 4.843, "b": 8.45, "c": 7.97, "beta": 122.2}, "sites": [["Cu", "2a", 0, 0, 0], ["Co", "2d", 0.5, 0, 0.5], ["S", "4e", 0.1903, 0.1828, 0.7283], ["O", "4e", 0.1201, 0.6365, 0.9486], ["O", "4e", 0.1873, 0.1379, 0.2412], ["O", "4e", 0.2355, 0.1231, 0.915], ["O", "4e", 0.4685, 0.1316, 0.716]], "relaxed_in": "r²SCAN+U (U = 2.3 eV on Co)", "starting_structure": "a guess, made by putting other elements into another crystal's structure, and relaxing or resizing it with learned potentials"}, "ground_state": {"method": "r²SCAN+U", "program": "dft", "energy_above_hull_meV_per_atom": 0, "magnetic_order": "antiferromagnetic"}, "notes_on_the_results": {"notes": ["The anisotropy is not settled, since the spins' response to spin–orbit coupling comes out unstable. An unstable response may be the method's fault, or the calculated collinear order may be no minimum.", "The remaining notes are on the crystal's structure and ground state.", "The crystal has moments on Cu, which has no U, and in our tests on such compounds the gap in r²SCAN+U was typically a third of HSE06's."]}, "run_times": {"this_calculation": ["r²SCAN single point with force-theorem magnetic anisotropy, stopped by an error, 3 runs (24 atoms, 45 k-points, spin-polarised): 64 s to 2.3 min each on 16 vCPUs (AMD EPYC), summing to 5.3 min."]}}